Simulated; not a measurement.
{"formula": "Pd3Zn", "space_group": "I4/mmm", "property": "orbital make-up of the electronic states", "method": {"name": "r²SCAN, with Löwdin's projections of the states", "program": "our DFT code", "known_error": "In our tests on 61 crystals, our DFT code and VASP agreed within 0.05 eV on a centre and 1 point on a share nine times in ten, but another choice of orbitals often changes a share by 10 to 60% of itself, and typically moves a centre by 0.1 eV, or by 0.3 for an early metal's d and 0.7 for a metal's p."}, "notes": ["Our DFT code projects the states on free atoms' orbitals, made orthogonal by Löwdin's method, and our own script averages over energy, so counts and shares are approximate.", "A shell's centre is the mean energy of the middle 80% of its filled states, over all its element's atoms, and its marks are the means around their 10% and 90% points. Its count includes its share of the bonds, so a formally empty shell has one too.", "In our tests against measurement (in arXiv:1505.05245 and arXiv:2007.11150), r²SCAN put the d states of Zn and Cd 1.6 to 3.2 eV too high.", "Energies are from the Fermi level, and states are counted down to −12 eV, or −17 for Zn 3d. A shell may have gaps between its marks, so its centre is a mean and needn't be a level. Weight in a distant band can pull a mark far out, and the centre too.", "Densities of states are of both spins, and are converged to about 5%, except beside narrow peaks and in dips. Those at the Fermi level are averaged over about 0.1 eV, so beside a steep edge they take in its tail.", "The rest of the states lies in shells that aren't named, such as most elements' outer s, or in no orbital, as between the atoms. Most metals' empty p shells aren't projected on, so their neighbours' counts and shares take in part of that weight."], "caution": "The crystal's structure or ground state is in some doubt; see the notes after the results.", "values": {"filled_shells": {"Pd 4d": {"electrons_per_atom": 9.4, "centre_eV": -2.6, "lower_mark_eV": -4.6, "upper_mark_eV": -0.7}, "Zn 3d": {"electrons_per_atom": 10.0, "centre_eV": -6.95, "lower_mark_eV": -7.1, "upper_mark_eV": -6.3}}, "states_at_the_fermi_level_per_eV_per_atom": 0.93, "mean_states_per_eV_per_atom_in_ranges_from_the_fermi_level": {"−1.5 to 0 eV": 1.42, "−0.3 to 0 eV": 1.04, "0 to 0.3 eV": 0.57, "0 to 1.5 eV": 0.32}, "shares_at_the_fermi_level_percent": {"Pd 4d": 87, "the rest": 13}, "states_at_the_fermi_level_per_eV_per_atom_of_its_element": {"Pd 4d": 1.07, "Zn 3d": 0.01}}, "structure": {"cell": {"a": 3.861, "c": 15.572}, "sites": [["Pd", "4c", 0, 0.5, 0], ["Pd", "4d", 0, 0.5, 0.25], ["Pd", "4e", 0, 0, 0.1257], ["Zn", "4e", 0, 0, 0.3765]], "relaxed_in": "r²SCAN", "starting_structure": "a calculated one from the Alexandria database"}, "ground_state": {"method": "r²SCAN", "program": "our DFT code", "energy_above_hull_meV_per_atom": 25, "magnetic_order": "ferromagnetic", "kind_of_order_is_decided_in_this_method": false}, "notes_on_the_results": {"notes": ["Within 1.5 eV of the Fermi level the density of states, per eV and atom and averaged over about 0.1 eV, is highest (2.43) at −1.45 eV. It stays above half of that from −1.98 to −0.68 eV, which reaches beyond those 1.5 eV. Within 1.5 eV of the Fermi level it is lowest (0.18) at +0.65 eV.", "The remaining notes are on the crystal's structure and ground state.", "The magnetic order is undecided, since the lowest states are too close to rank with confidence. DFT often gives a metal weak moments that the real one lacks, so this one's may not be real."]}, "run_times": {"this_property": ["Our DFT code, r²SCAN single point with density of states (8 atoms, 10×10×10 k-mesh, 18×18×18 k-mesh for the density of states, spin-polarised): 28 s on 16 vCPUs (AMD EPYC)."]}}